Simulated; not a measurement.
{"material": "amorphous SiO₂/largely crystalline HfO₂ with an oxide layer of 75% Ge and 25% Gd", "family": "dipole layers between amorphous silica and largely crystalline hafnia", "design": {"dopant": "Gd", "codopant": "Ge", "share": 75}, "added_cations_1e14_per_cm2": {"Gd": 1.81, "Ge": 5.44}, "method": "Learned potentials made this structure. NEP89 quenched the two films, and PET-MAD relaxed them, and then, with every mass set to 25 u, melted the middle of the stack at 5000 K, held it at 3200 K for 4.5 ps, cooled it to 1400 K in 9 ps and then to 100 K, and relaxed it. r²SCAN in VASP at 420 eV (PAW, Γ point, dipole correction) then relaxed it for up to 12 steps, towards 0.12 eV/Å. Atoms tagged 0 stayed where the potentials put them, and those tagged 2 moved as one body. A threshold shift is the vacuum step of a blank, which is the same stack with a layer of HfO₂, less this stack's. The learned potential is poor for open 4f shells, so it melted Y in place of Gd, and only the DFT relaxation tells the two apart. There Gd is trivalent, with its 4f electrons held in the core, so their levels are left out of the gap. Our DFT code has no PAW file of Eu, Gd or Yb with 4f in the core, so VASP calculated these cells. The undoped ones are our DFT code's.", "check_against_measurements": "This method missed its check: for six elements, differences between mean shifts were 0.32 V off, where 0.25 was allowed and predicting no change gives 0.44. That supports a large change's direction, and not its size. The other quantities are unchecked. Measured with Gd alone, in other stacks: about −0.35 V from a cap of unknown dose, though +0.11 V without the gate's silicon overlayer (Caraveo-Frescas et al., Applied Physics Letters, 2012). No measured shift was compared for Ge.", "limits": "There is no silicon channel, gate metal or fixed charge, and the layer was put at the interface by hand. The potentials have no explicit long-range electrostatics. PET-MAD's energies favour large dipoles more than r²SCAN's do, so it probably exaggerates differences between layers. The slab's free faces can set its gap. The melt's height is fixed by an assumed volume for each oxide, which the added thickness mostly repeats.", "note": "This is one small glass. Its step scatters from glass to glass by 0.6 to 1.2 V, depending on the layer, so only the mean of many is a prediction. A state's shares are of its weight inside VASP's PAW spheres, and another division would give other shares.", "zero_of_the_shifts": "The blank only adds HfO₂ to HfO₂, which should shift nothing, yet its vacuum step lies 0.26 ± 0.05 V from that of the stack with no layer, for an unknown cause. So the zero of these shifts is unsure by about that much, and those from the blank were mostly more negative than the measured ones. This layer's mean shift is negative from the blank and positive from the stack with no layer, so the calculation doesn't show which way it moves a threshold.", "threshold_shift_of_all_cells_V": {"mean": -0.176, "standard_error": 0.08, "cells": 125, "mean_from_the_stack_with_no_layer": 0.092}, "left_out_of_the_mean_because": "the gap was under 0.2 eV", "r2SCAN": {"vacuum_step_hafnia_less_silica_eV": -1.412, "slab_gap_eV": 0.028, "highest_filled_state_shares": {"O": 0.95, "Si": 0.0, "Hf": 0.04, "Ge": 0.01, "Gd": 0.0}, "lowest_empty_state_shares": {"O": 0.96, "Si": 0.0, "Hf": 0.02, "Ge": 0.01, "Gd": 0.0}, "threshold_shift_V": -0.181, "largest_force_left_eV_per_angstrom": 0.521, "dopants": {"Gd": {"effective_coordination_number": 6.44, "oxygen_bond_angstrom": 2.309, "share_of_its_oxygens_on_Si": 0.08, "share_of_its_oxygens_on_Hf": 0.85}, "Ge": {"effective_coordination_number": 3.79, "oxygen_bond_angstrom": 1.788, "share_of_its_oxygens_on_Si": 0.53, "share_of_its_oxygens_on_Hf": 0.26}}, "Si_O_Si_bridges": 41, "oxygens_on_one_Si": 14, "O_O_bonds": 0}, "structure_from_the_learned_potentials": {"cell_angstrom": [10.5, 10.5, 29.0], "elements": "O O O Si O O Si O O Si Si Si O O Si Si O Si O Si O Si Si Si O O Si O Si O O O Si Si O O Si O O Si O O Si O O O O O O O O O O Si O Si Si O O Si O O O O O O O O Si O O O O O O O Hf Hf Hf Hf Hf Hf O Hf O Hf O O O O Hf O Hf O O O Hf O O Hf O O O O O O Hf Hf O O O O Hf Hf O O O O O O O O O O Hf O O O O O Hf Hf Hf Hf O Hf O Hf O O O O O Hf O O O O O O O O Ge O Gd Gd O Ge O O O O O Ge Ge Ge Ge", "tags": "10010000100000111011110111110010001010000100001011110011000110000111010121122221211111121222112222112211111121212121211121222121221122221212122111111111111111111111111", "positions_angstrom": [[0.993, 0.729, 13.013], [1.394, 6.51, 7.43], [8.62, 4.161, 5.172], [9.895, 8.027, 10.952], [8.257, 10.079, 8.712], [5.277, 7.773, 5.644], [3.845, 8.242, 6.212], [9.301, 0.424, 6.61], [5.778, 8.687, 9.8], [4.896, 7.31, 8.923], [1.675, 0.043, 8.798], [8.517, 4.153, 8.3], [9.757, 8.275, 7.344], [2.667, 0.768, 7.761], [7.27, 9.457, 9.976], [6.852, 1.938, 11.042], [7.654, 0.283, 14.408], [6.628, 7.547, 6.498], [4.287, 6.222, 9.922], [1.492, 10.16, 11.857], [4.017, 2.17, 9.863], [6.832, 9.425, 14.208], [4.367, 3.67, 6.215], [5.359, 7.518, 15.674], [10.141, 4.51, 11.731], [10.299, 7.004, 12.16], [8.562, 4.481, 11.308], [0.151, 9.379, 11.392], [2.022, 5.938, 6.047], [6.277, 7.185, 8.065], [8.328, 8.398, 10.693], [3.202, 4.806, 6.08], [3.911, 0.792, 6.75], [8.727, 9.536, 7.262], [6.534, 2.525, 9.547], [3.847, 7.892, 7.816], [0.705, 5.639, 12.258], [3.892, 2.138, 5.792], [4.679, 3.568, 7.804], [0.535, 7.675, 8.15], [0.061, 2.708, 6.341], [8.073, 2.934, 11.532], [7.195, 4.681, 5.843], [7.486, 8.92, 6.43], [1.434, 8.998, 8.394], [0.747, 5.16, 5.33], [5.658, 2.18, 12.126], [3.81, 9.864, 5.969], [0.0, 7.271, 9.628], [7.107, 0.326, 10.899], [5.464, 9.537, 13.296], [4.326, 3.051, 14.362], [7.202, 4.192, 7.38], [10.064, 4.243, 5.992], [5.977, 6.593, 14.45], [3.738, 5.862, 11.463], [5.148, 2.332, 8.733], [7.341, 6.294, 5.781], [0.371, 0.977, 8.597], [5.202, 3.438, 13.051], [2.078, 0.131, 10.401], [2.702, 7.331, 5.458], [9.688, 4.899, 7.443], [8.979, 2.593, 8.417], [5.714, 4.137, 5.365], [2.112, 5.73, 11.392], [4.448, 4.547, 12.093], [8.379, 4.838, 9.734], [9.943, 1.676, 7.465], [4.232, 7.137, 12.313], [5.21, 1.019, 7.746], [2.594, 9.266, 12.669], [9.963, 0.792, 23.828], [9.991, 7.059, 19.906], [2.865, 9.522, 20.134], [1.214, 3.185, 21.812], [2.966, 4.602, 22.293], [1.214, 1.94, 23.4], [8.219, 7.184, 23.403], [9.979, 5.522, 18.394], [6.466, 4.604, 22.292], [8.14, 2.95, 19.716], [6.498, 4.483, 16.336], [8.192, 8.148, 19.643], [6.334, 7.058, 19.665], [4.752, 8.368, 19.704], [6.503, 4.37, 20.157], [8.225, 8.434, 21.82], [6.4, 1.749, 16.149], [1.215, 5.713, 22.012], [9.966, 9.849, 22.306], [1.217, 8.434, 21.82], [1.277, 4.44, 15.496], [8.254, 4.231, 18.238], [9.97, 8.481, 23.782], [2.965, 8.483, 23.776], [8.215, 1.938, 23.398], [2.963, 3.235, 23.768], [5.28, 6.817, 17.117], [6.619, 5.545, 18.292], [9.964, 3.234, 23.773], [4.714, 0.464, 22.009], [10.059, 9.577, 20.146], [3.09, 4.669, 16.372], [1.958, 10.308, 15.684], [1.26, 6.678, 18.129], [2.869, 5.394, 18.364], [4.868, 3.223, 16.286], [4.717, 5.717, 22.005], [2.974, 1.81, 19.914], [6.463, 3.234, 23.764], [2.991, 4.347, 20.15], [2.963, 9.851, 22.302], [9.906, 0.286, 18.461], [2.97, 6.04, 23.821], [6.42, 1.844, 19.587], [8.217, 0.461, 22.014], [9.983, 4.291, 20.164], [1.291, 2.542, 15.127], [4.373, 1.894, 17.731], [2.965, 0.794, 23.824], [0.988, 9.31, 17.946], [1.213, 0.462, 22.015], [4.712, 3.19, 21.809], [6.464, 9.852, 22.301], [6.478, 9.563, 20.177], [6.467, 6.04, 23.82], [10.28, 5.166, 16.444], [8.221, 3.185, 21.812], [8.218, 5.714, 22.009], [1.147, 2.794, 19.724], [4.658, 2.926, 19.696], [4.713, 1.94, 23.394], [4.718, 7.187, 23.399], [9.966, 6.039, 23.825], [9.966, 4.6, 22.297], [9.768, 1.731, 19.916], [1.217, 7.186, 23.404], [3.212, 7.034, 19.579], [6.468, 8.482, 23.773], [4.785, 4.377, 18.239], [4.716, 8.439, 21.817], [6.462, 0.794, 23.822], [1.249, 8.092, 19.665], [4.649, 9.517, 18.098], [7.833, 8.312, 13.507], [8.789, 2.926, 15.113], [9.915, 0.458, 15.71], [6.333, 8.872, 15.693], [8.442, 1.456, 17.584], [8.538, 5.7, 14.611], [7.694, 5.724, 11.991], [0.898, 8.824, 16.1], [1.027, 1.459, 18.169], [6.418, 0.293, 17.999], [2.866, 0.326, 18.204], [8.285, 9.482, 18.182], [4.022, 8.531, 13.322], [1.176, 5.357, 13.768], [3.894, 8.001, 15.028], [1.263, 4.14, 18.273], [6.594, 4.019, 13.669], [8.285, 6.725, 18.098], [7.668, 4.25, 15.034], [7.502, 6.594, 13.511], [0.889, 0.927, 14.77], [8.19, 1.39, 15.733]]}, "structure_after_r2SCAN": {"cell_angstrom": [10.5, 10.5, 29.0], "elements": "O O O Si O O Si O O Si Si Si O O Si Si O Si O Si O Si Si Si O O Si O Si O O O Si Si O O Si O O Si O O Si O O O O O O O O O O Si O Si Si O O Si O O O O O O O O Si O O O O O O O Hf Hf Hf Hf Hf Hf O Hf O Hf O O O O Hf O Hf O O O Hf O O Hf O O O O O O Hf Hf O O O O Hf Hf O O O O O O O O O O Hf O O O O O Hf Hf Hf Hf O Hf O Hf O O O O O Hf O O O O O O O O Ge O Gd Gd O Ge O O O O O Ge Ge Ge Ge", "tags": "10010000100000111011110111110010001010000100001011110011000110000111010121122221211111121222112222112211111121212121211121222121221122221212122111111111111111111111111", "positions_angstrom": [[0.828, 0.731, 12.797], [1.394, 6.51, 7.43], [8.62, 4.161, 5.172], [9.828, 7.967, 10.86], [8.257, 10.079, 8.712], [5.277, 7.773, 5.644], [3.845, 8.242, 6.212], [9.301, 0.424, 6.61], [5.728, 8.662, 9.791], [4.896, 7.31, 8.923], [1.675, 0.043, 8.798], [8.517, 4.153, 8.3], [9.757, 8.275, 7.344], [2.667, 0.768, 7.761], [7.239, 9.41, 9.929], [6.857, 1.871, 10.947], [7.554, 0.184, 14.107], [6.628, 7.547, 6.498], [4.258, 6.149, 9.813], [1.375, 10.126, 11.73], [4.075, 2.159, 9.943], [6.657, 9.369, 13.98], [4.367, 3.67, 6.215], [5.184, 7.463, 15.51], [10.046, 4.471, 11.718], [10.245, 6.981, 12.092], [8.483, 4.429, 11.272], [0.069, 9.357, 11.181], [2.022, 5.938, 6.047], [6.277, 7.185, 8.065], [8.261, 8.305, 10.602], [3.202, 4.806, 6.08], [3.911, 0.792, 6.75], [8.727, 9.536, 7.262], [6.563, 2.477, 9.467], [3.847, 7.892, 7.816], [0.641, 5.603, 12.142], [3.892, 2.138, 5.792], [4.679, 3.568, 7.804], [0.535, 7.675, 8.15], [0.061, 2.708, 6.341], [8.016, 2.876, 11.505], [7.195, 4.681, 5.843], [7.486, 8.92, 6.43], [1.434, 8.998, 8.394], [0.747, 5.16, 5.33], [5.495, 2.142, 11.841], [3.81, 9.864, 5.969], [-0.034, 7.192, 9.578], [7.068, 0.265, 10.862], [5.252, 9.514, 13.135], [4.113, 2.842, 14.067], [7.202, 4.192, 7.38], [10.064, 4.243, 5.992], [5.771, 6.53, 14.282], [3.599, 5.818, 11.298], [5.148, 2.332, 8.733], [7.341, 6.294, 5.781], [0.371, 0.977, 8.597], [5.006, 3.356, 12.829], [2.109, 0.133, 10.373], [2.702, 7.331, 5.458], [9.688, 4.899, 7.443], [8.979, 2.593, 8.417], [5.714, 4.137, 5.365], [1.982, 5.663, 11.175], [4.291, 4.51, 11.934], [8.347, 4.828, 9.718], [9.943, 1.676, 7.465], [4.047, 7.118, 12.133], [5.21, 1.019, 7.746], [2.359, 9.164, 12.612], [9.915, 0.649, 23.353], [9.939, 6.944, 19.49], [2.803, 9.373, 19.675], [1.165, 3.042, 21.337], [2.918, 4.46, 21.818], [1.165, 1.797, 22.925], [8.171, 7.042, 22.928], [9.898, 5.439, 18.022], [6.417, 4.461, 21.818], [8.081, 2.761, 19.25], [6.414, 4.415, 16.054], [8.146, 8.058, 19.199], [6.311, 6.917, 19.32], [4.704, 8.189, 19.252], [6.456, 4.209, 19.724], [8.177, 8.291, 21.346], [6.353, 1.725, 15.759], [1.167, 5.57, 21.538], [9.918, 9.706, 21.831], [1.169, 8.292, 21.345], [1.32, 4.272, 15.275], [8.209, 4.136, 17.861], [9.921, 8.338, 23.308], [2.917, 8.34, 23.301], [8.166, 1.795, 22.923], [2.915, 3.092, 23.293], [5.078, 6.729, 16.946], [6.566, 5.401, 17.984], [9.916, 3.091, 23.298], [4.666, 0.322, 21.534], [9.998, 9.447, 19.664], [3.165, 4.635, 15.976], [1.92, 10.153, 15.342], [1.226, 6.562, 17.701], [2.895, 5.318, 17.963], [4.809, 3.144, 15.942], [4.668, 5.574, 21.53], [2.888, 1.682, 19.484], [6.414, 3.091, 23.289], [2.896, 4.206, 19.68], [2.915, 9.708, 21.827], [9.861, 0.18, 17.976], [2.922, 5.897, 23.346], [6.341, 1.708, 19.157], [8.169, 0.318, 21.539], [10.004, 4.159, 19.685], [1.362, 2.393, 14.922], [4.311, 1.787, 17.314], [2.916, 0.652, 23.349], [0.926, 9.152, 17.518], [1.164, 0.32, 21.54], [4.664, 3.048, 21.335], [6.416, 9.709, 21.827], [6.413, 9.415, 19.688], [6.418, 5.898, 23.346], [10.184, 4.948, 16.078], [8.172, 3.042, 21.337], [8.169, 5.571, 21.534], [1.089, 2.69, 19.242], [4.583, 2.762, 19.278], [4.665, 1.797, 22.919], [4.67, 7.044, 22.925], [9.917, 5.896, 23.351], [9.918, 4.457, 21.823], [9.735, 1.593, 19.471], [1.168, 7.043, 22.929], [3.137, 6.892, 19.236], [6.419, 8.34, 23.298], [4.734, 4.239, 17.882], [4.668, 8.296, 21.342], [6.414, 0.651, 23.347], [1.208, 7.978, 19.243], [4.569, 9.328, 17.654], [7.61, 8.24, 13.263], [8.734, 2.825, 14.719], [9.824, 0.386, 15.446], [6.177, 8.809, 15.475], [8.354, 1.397, 17.252], [8.386, 5.646, 14.421], [7.533, 5.64, 11.876], [1.071, 8.531, 15.746], [0.947, 1.347, 17.708], [6.347, 0.125, 17.562], [2.814, 0.2, 17.767], [8.239, 9.364, 17.713], [3.844, 8.475, 13.172], [1.23, 5.314, 13.612], [3.71, 7.923, 14.874], [1.288, 4.032, 17.705], [6.394, 3.892, 13.495], [8.214, 6.614, 17.697], [7.597, 4.129, 14.781], [7.298, 6.538, 13.359], [0.814, 0.814, 14.554], [8.135, 1.309, 15.394]]}, "run_times": ["melt and quench of 2 cells with the learned potential PET-MAD, 64 runs (167 atoms): 2,115 to 6,260 s each on 4 vCPUs (AMD EPYC, Intel Xeon).", "r²SCAN relaxation in VASP, 127 runs (167 atoms): 898 to 16,058 s each on 16 vCPUs (AMD EPYC, Intel Xeon).", "HSE06 single point in VASP, 4 runs (167 atoms): 1,691 to 2,529 s each on 16 vCPUs (AMD EPYC).", "r²SCAN relaxation in VASP, with no result as it passed its time limit: 24,004 s on 16 vCPUs (AMD EPYC)."]}